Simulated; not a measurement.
{"title": "On bare β-Ga₂O₃(010), AlCl₃ converts the oxide: one Ga atom leaves with Cl ligands, and the rest of the reagent stays", "sort": "conversion", "process": "A model of a step in thermal atomic layer etching. Materials and reagents are varied systematically, so this pair needn't be a known or workable etch.", "surface": "bare β-Ga₂O₃(010). The reacting atom is one of the top Ga atoms, chosen for its low coordination. It starts with 3 O as neighbours.", "notation": "Each energy is that of its equation's right side less the left, so it's negative where energy is released. What isn't in square brackets is a gas.", "series": [{"series": "On oxides, AlCl₃ converts the oxide: a metal atom leaves with Cl ligands, and the rest of the reagent stays", "what_changes": "the surface", "here": "bare β-Ga₂O₃(010)"}, {"series": "On bare β-Ga₂O₃(010), a reagent converts the oxide: one Ga atom leaves with Cl ligands, and the rest of the reagent stays", "what_changes": "the reagent", "here": "AlCl₃"}], "method": {"slab": "The slab was cut from the bulk crystal, with 6 planes, of which the lowest 2 are held. Its back is bare and relaxed. For this record DFT relaxed all but the 40 held atoms of the slab's 120 (Ga₄₈O₇₂), in a periodic cell of 11.59 by 12.21 Å at 104° (1.37 nm²) that is 27.5 Å high.", "dft": "Plane-wave PAW DFT in our DFT code, with a cutoff of 570 eV (around which the plane waves fade out), the Γ point alone, Gaussian smearing of 0.02 eV and a dipole correction. Each gas is one molecule in a box, at the same cutoff. Structures were converged on r²SCAN+rVV10's own forces, to 0.03 eV/Å unless a doubt says otherwise, by our optimiser, in which a learned potential only chooses the next point. Each energy is then a single point with a search for lower electronic states, magnetic ones included. The values in HSE06-D3(BJ), rev-vdW-DF2, RPBE and ωB97M-V are such single points on r²SCAN+rVV10's structures, and not those methods' own minima or saddles. RPBE has no dispersion term, so can put a state that dispersion binds, as it does a large adsorbed molecule, far too high.", "search": "Each changed surface was searched with the potential PET-MAD-S 1.6, learned from r²SCAN without spin, with D3(BJ) added, in 480 relaxations from random starts, short hot dynamics, ligands placed anew and hops of anions. Only forms in which every ligand is whole and bonded to some metal atom or the new centre, and no other metal atom has moved by over 1.6 Å, were counted. Those counts include a deeper search, from new starts and with more moves of anions, for the surface with 1 Al in place of its Ga atom. Molecules' shapes and spins were searched with the learned potential OrbMol-v2. DFT relaxed the lowest one or few of each, and its own lowest is given. A lower form may exist."}, "known_errors": ["This sort of step hasn't been checked against measurements on surfaces.", "A search with twice the effort and another seed led DFT to a form of one of the changed surfaces over 0.1 eV lower in 11 of 46 repeated cases (by up to 1.33 eV). Those repeats were made without any deeper search. On halides, slabs with 1.5 to 2.1 times the atoms changed 12 cases' energies by 0.076 eV on average (2.1% of their mean size), and by at most 0.22. VASP, on the same structures and where it found the same total moments, changed 26 cases' energies by 0.035 eV on average (1.3% of their mean size), and by at most 0.18. A finer k-mesh changed 24 cases' energies by 0.007 eV on average (0.2% of their mean size), and by at most 0.08.", "With two or more ligands on the atom, one search alone can miss a far lower form. ", "Molecules and crystals passed our check of the changes between like cases, against measured or tabulated enthalpies, which include the vibrations that these energies lack. r²SCAN+rVV10's mean errors, with their shares of the enthalpies' mean size, were 0.17 eV (5%) for 19 sublimations of halides, 0.10 eV (9%) for 13 gaseous dimers and adducts, 0.31 eV (33%) for 9 gas reactions that each exchange two to four F for Cl (half of it from InF₃ alone) and 0.33 eV (35%) for 4 reactions that form gaseous acetylacetonates. In the first two groups its values mostly lie above the enthalpies. On r²SCAN+rVV10's structures the four shares were 4, 8, 50 and 52% in HSE06-D3(BJ); 11, 10, 39 and 46% in rev-vdW-DF2; 43, 42, 41 and 53% in RPBE; 4, 5, 35 and 24% in ωB97M-V.", "Energies are electronic ones, extrapolated to no smearing, with no zero-point, thermal or entropy terms and no spin–orbit coupling. They hold for this slab and coverage, and the slab's size wasn't varied for this case.", "These are differences between minima. No barrier was calculated, nor any decomposition of the ligands, and each gas is the one written molecule, though some would condense or form larger ones.", "A conversion counts from the free reagent and the bare surface, so it includes the binding of all that stays. The merely adsorbed reagent may lie far lower, so a negative value doesn't show that the oxide is etched."], "values": [{"quantity": "energy of the conversion", "definition": "[the starting surface] + AlCl₃ → [the surface with 1 Al in place of its Ga atom] + GaCl₃", "eV": {"r²SCAN+rVV10": -1.15, "HSE06-D3(BJ)": -1.33, "rev-vdW-DF2": -1.15, "RPBE": -1.35, "ωB97M-V": -1.15}, "agreement": "The 4 methods with dispersion agree on the sign, and span 0.18 eV, or 16% of r²SCAN+rVV10's value. RPBE, without dispersion, has the same sign as r²SCAN+rVV10."}], "notes": ["In the converted surface, 1 of the surface's own O has changed site. That state's energy includes this, on which the methods can differ much."], "states": {"about": "All of these are r²SCAN+rVV10's, unless a key names another method. An atom's number is its place in the cell, and a bonded neighbour is any atom within about 1.3 times the sum of the covalent radii. A slab's gap and edges are those of the whole thin slab at its k-points, surface states and underside included, so they aren't the material's own. Where a molecule has no bound empty level, its LUMO is a state of its box. The dipole is the whole cell's, and is positive where its positive end is on top. Numbers differ from state to state. Positions are those of the reacting atom, its ligands and their bonded neighbours, or of the atoms around a vacancy, with the vacuum along +z.", "each": [{"state": "the starting surface", "formula": "Ga₄₈O₇₂", "bonded_neighbours_Å": {"Ga104": "O111 1.73, O116 1.79, O98 1.83"}, "bonds_that_tie_it_to_the_surface_Å": {"Ga104": [1.73, 1.79, 1.83]}, "bader_charges_e": {"Ga104": 1.85}, "gap_eV": {"r²SCAN+rVV10": 1.92, "HSE06-D3(BJ)": 3.11}, "band_edges_from_the_vacuum_eV": {"r²SCAN+rVV10": {"highest_filled": -6.41, "lowest_empty": -4.48}, "HSE06-D3(BJ)": {"highest_filled": -7.19, "lowest_empty": -4.08}}, "dipole_e_Å": 0.0, "positions_Å": "O98 4.44 11.78 12.22; Ga104 4.29 10.41 13.43; O111 2.68 9.92 13.80; O116 5.84 9.57 13.76"}, {"state": "AlCl₃", "formula": "AlCl₃", "bonded_neighbours_Å": {"Al1": "Cl3 2.07, Cl2 2.07, Cl4 2.07"}, "bader_charges_e": {"Al1": 2.44, "Cl4": -0.81}}, {"state": "the surface with 1 Al in place of its Ga atom", "formula": "AlGa₄₇O₇₂", "other_starts_relaxed_by_dft_lie_higher_by_eV": [0.0, 0.19, 0.46, 0.46], "bonded_neighbours_Å": {"Al120": "O115 1.70, O98 1.77, O100 1.78, O76 1.90, Ga86 3.14"}, "bonds_that_tie_it_to_the_surface_Å": {"Al120": [1.7, 1.77, 1.78, 1.9]}, "bader_charges_e": {"Al120": 2.56}, "gap_eV": {"r²SCAN+rVV10": 1.97, "HSE06-D3(BJ)": 3.14}, "band_edges_from_the_vacuum_eV": {"r²SCAN+rVV10": {"highest_filled": -7.09, "lowest_empty": -5.12}, "HSE06-D3(BJ)": {"highest_filled": -7.91, "lowest_empty": -4.78}}, "dipole_e_Å": -0.58, "positions_Å": "O76 5.83 9.89 10.80; Ga86 8.70 9.31 12.48; O98 4.47 11.72 12.21; O100 7.15 11.95 12.29; O115 6.01 9.59 13.79; Al120 5.89 10.71 12.51"}, {"state": "GaCl₃", "formula": "GaCl₃", "bonded_neighbours_Å": {"Ga1": "Cl4 2.10, Cl3 2.10, Cl2 2.10"}, "bader_charges_e": {"Ga1": 1.61, "Cl2": -0.54, "Cl3": -0.54, "Cl4": -0.54}, "homo_lumo_gap_eV": {"r²SCAN+rVV10": 5.66, "HSE06-D3(BJ)": 6.61}, "positions_Å": "Ga1 7.93 8.04 7.93; Cl2 7.78 6.52 9.37; Cl3 6.42 9.49 7.78; Cl4 9.58 8.11 6.63"}]}, "run_times": ["r²SCAN+rVV10 relaxation in our DFT code, with the learned potential PET-MAD choosing the steps, 6 runs (120 atoms): 43 to 130 s each on 16 vCPUs (AMD EPYC, Intel Xeon).", "r²SCAN+rVV10 single point in our DFT code, with a search for lower electronic states, 6 runs (120 atoms): 58 to 184 s each on 16 vCPUs (AMD EPYC, Intel Xeon).", "search for low forms with the learned potential PET-MAD and D3(BJ), 4 runs (120 to 122 atoms): 1,911 to 3,178 s each on 16 vCPUs (AMD EPYC, Intel Xeon).", "search for low forms with the learned potential PET-MAD and D3(BJ) (120 atoms): 2,287 s on 32 vCPUs (AMD EPYC).", "rev-vdW-DF2 single point in our DFT code, with a search for lower electronic states, 2 runs (120 atoms): 42 to 182 s each on 16 vCPUs (AMD EPYC, Intel Xeon).", "RPBE single point in our DFT code, with a search for lower electronic states, 2 runs (120 atoms): 30 to 75 s each on 16 vCPUs (AMD EPYC).", "HSE06-D3(BJ) single point in our DFT code, with a search for lower electronic states (120 atoms): 12 s on one H200.", "ωB97M-V single point in our DFT code, with a search for lower electronic states (120 atoms): 27 s on one H200.", "search for a molecule's low forms with the learned potential OrbMol-v2, 2 runs (4 atoms): 10 to 20 s each on 8 vCPUs (AMD EPYC).", "r²SCAN+rVV10 relaxation of a molecule in our DFT code, with the learned potential OrbMol-v2 choosing the steps, 2 runs (4 atoms): 15 to 19 s each on 16 vCPUs (AMD EPYC).", "r²SCAN+rVV10 single point of a molecule in our DFT code, with a search for lower electronic states, 2 runs (4 atoms): 30 to 33 s each on 8 vCPUs (AMD EPYC).", "rev-vdW-DF2 single point of a molecule in our DFT code, with a search for lower electronic states, 2 runs (4 atoms): 19 to 22 s each on 8 vCPUs (AMD EPYC).", "RPBE single point of a molecule in our DFT code, with a search for lower electronic states, 2 runs (4 atoms): 10 to 12 s each on 8 vCPUs (AMD EPYC).", "HSE06-D3(BJ) single point of a molecule in our DFT code, with a search for lower electronic states, 2 runs (4 atoms): 23 to 27 s each on 8 vCPUs (AMD EPYC).", "ωB97M-V single point of a molecule in our DFT code, with a search for lower electronic states, 2 runs (4 atoms): 54 to 56 s each on 8 vCPUs (AMD EPYC).", "HSE06-D3(BJ) single point in our DFT code, with a search for lower electronic states (120 atoms): 1,153 s on 16 vCPUs (Intel Xeon).", "ωB97M-V single point in our DFT code, with a search for lower electronic states (120 atoms): 1,467 s on 16 vCPUs (Intel Xeon)."]}